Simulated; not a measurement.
{"formula": "RaEuCl4", "space_group": "P4/mmm", "property": "relaxed structure and formation energy", "method": {"name": "r²SCAN+rVV10", "program": "dft", "known_error": "On compounds with a large volume per atom in our tests, it missed measured formation enthalpies by 0.06 eV per atom and volumes by 1.7% on average."}, "notes": ["DFT took every step of the relaxation. No distortion of lower symmetry was looked for, except any that an order of spins or orbitals brings, so the crystal may be unstable against one.", "The values with spin–orbit coupling rest on a further run, with no atom moved and the spins started along c. All the others leave it out.", "The hull is built from a list of measured and predicted phases of these elements, in the same method. Most of those were relaxed by a learned potential and then loosely by DFT, which in a few left the potential's cell as it was.", "The formation energy is relative to bcc Ra, distorted bcc Eu (antiferromagnetic in r²SCAN+rVV10) and Cl₂ molecules.", "Our list of phases has no other structure of this formula, so none was compared.", "Nearly all the compounds of Ra from which the hull is built are copies of like elements' compounds, so a missing competing phase is likelier than usual.", "r²SCAN can make the volume of a compound of divalent Eu 5% too small.", "Radium has no stable isotope, so this crystal is radioactive.", "With spin–orbit coupling a gap in r²SCAN+rVV10 is usually too narrow, so it needn't be nearer the real one than the gap without.", "r²SCAN+rVV10 can choose the wrong magnetic order, or give one to a crystal that really has none."], "caution": "Some of these results are doubtful; see the notes after them.", "values": {"formation_energy_eV_per_atom": -2.862, "energy_above_hull_meV_per_atom": 42, "cohesive_energy_eV_per_atom": 4.42, "band_gap_eV": 1.19, "gap_is_direct": false, "least_direct_gap_eV": 1.24, "density_g_per_cm3": 4.64, "volume_Å3_per_atom": 30.99, "magnetic_order": "ferromagnetic", "kind_of_order_is_decided_in_this_method": false, "net_moment_μB_per_formula_unit": 7.0, "formation_energy_with_spin_orbit_eV_per_atom": -2.857, "band_gap_with_spin_orbit_eV": 0.94, "dimensions_of_bonding": 3, "is_polar": false, "nearest_neighbours_Å": {"Eu–Cl": 3.04, "Ra–Cl": 3.19}, "neighbours": {"Ra": "8 Cl at 3.19 Å [RaCl₈ cube]", "Eu": "8 Cl at 3.04 Å [EuCl₈ cube]", "Cl": "2 Eu at 3.04 Å and 2 Ra at 3.19 Å"}, "lowest_mixture_of_other_formulas": [{"formula": "EuCl2", "space_group": "Pnma", "share_of_atoms": 0.5, "formation_energy_eV_per_atom": -2.838, "structure_is_from": "the Materials Project"}, {"formula": "RaCl2", "space_group": "Pnma", "share_of_atoms": 0.5, "formation_energy_eV_per_atom": -2.971, "structure_is_by_analogy": true}], "energy_above_that_mixture_meV_per_atom": 42}, "structure": {"cell": {"a": 5.055, "c": 7.278}, "sites": [["Ra", "1a", 0, 0, 0], ["Eu", "1d", 0.5, 0.5, 0.5], ["Cl", "4i", 0, 0.5, 0.2681]], "relaxed_in": "r²SCAN+rVV10", "before_relaxation": {"source": "a guess, made by putting other elements into another crystal's structure, with its cell estimated from like compounds, by learned potentials and a fit to DFT's volumes", "space_group": "P4/mmm", "cell": {"a": 4.945, "c": 7.896}, "sites": [["Ra", "1a", 0, 0, 0], ["Eu", "1d", 0.5, 0.5, 0.5], ["Cl", "4i", 0, 0.5, 0.2616]]}}, "notes_on_the_results": {"notes": ["Through its 8 Cl, Ra shares edges with 4 Ra and 8 Eu. Through its 8 Cl, Eu shares edges with 8 Ra and 4 Eu.", "The relaxed crystal is itself among the listed phases, one built by analogy with a form of BaEuCl₄.", "The magnetic order is undecided, since the lowest states are too close to rank with confidence.", "The gap depends on the order: in r²SCAN+rVV10 and on the same k-points, another state, with opposed spins and no net moment, has a gap that is 0.10 eV wider.", "The band gap is indirect, from M to Γ. Both edges of the gap belong to the majority spin. The least direct gap within one spin lies at Γ. r²SCAN puts europium's filled 4f states too high, so the real gap may be much wider than r²SCAN's."]}, "run_times": {"relaxation_and_ground_state": ["r²SCAN+rVV10 single point, 14 runs (spin-polarised): from 29 s (6 atoms, 64 k-points, light settings) to 65 s (6 atoms, 216 k-points) on 4 vCPUs (Intel Xeon), summing to 11 min.", "r²SCAN+rVV10 single point, 5 runs (spin-polarised): from 29 s (12 atoms, 100 k-points, light settings) to 74 s (24 atoms, 64 k-points) on 16 vCPUs (Intel Xeon), summing to 3.5 min.", "r²SCAN+rVV10 relaxation, 2 runs (6 atoms, spin-polarised): 63 s (64 k-points, 2 steps) and 2.7 min (75 k-points, 8 steps) on 4 vCPUs (Intel Xeon).", "r²SCAN+rVV10 single point with band energies (6 atoms, 256 k-points, bands at 39 k-points, spin-polarised): 21 s on 16 vCPUs (Intel Xeon).", "r²SCAN+rVV10 single point with band energies, 2 runs (6 atoms, spin-polarised): 36 s (36 k-points, bands at 11 k-points) and 75 s (256 k-points, bands at 6 k-points) on 4 vCPUs (Intel Xeon).", "r²SCAN+rVV10+SOC single point with band energies (6 atoms, 36 k-points, bands at 11 k-points): 3.9 min on 4 vCPUs (Intel Xeon).", "r²SCAN+rVV10+SOC single point with band energies (6 atoms, 36 k-points, with a search for the band edges over many further k-points): 1.7 min on 16 vCPUs (Intel Xeon).", "Together these used 2.9 vCPU-hours."]}}